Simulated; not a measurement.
{"formula": "La2Rh2Ge", "space_group": "C2/c", "property": "Bader charges", "method": {"name": "r²SCAN, with Bader's analysis of the density", "program": "our DFT code", "known_error": "In our tests on over 100 crystals, our DFT code's and VASP's mean charges of an element differed by 0.01 e in the median, and by about 0.3 e at most, in perchlorates, where our DFT code's match a calculation with all the electrons."}, "notes": ["A Bader charge is not an oxidation state: in a salt it's usually smaller, and in an alloy it also counts how the atoms share the space.", "Our own script averages the atoms' charges, and gives any maximum of the density on a bond between two like atoms of a non-metal or metalloid to those atoms.", "Electrons between the atoms, as in an electride, count as an atom's unless the density has a maximum there."], "structure": {"cell": {"a": 10.1, "b": 5.599, "c": 7.996, "beta": 104.91}, "sites": [["La", "8f", 0.1476, 0.1541, 0.1483], ["Rh", "8f", 0.1293, 0.3709, 0.5039], ["Ge", "4e", 0, 0.6397, 0.25]], "relaxed_in": "r²SCAN", "starting_structure": "a calculated one from the Alexandria database"}, "values": {"mean_charges_e": {"La": 1.36, "Rh": -1.08, "Ge": -0.55}, "mean_basin_volumes_Å3": {"La": 21.9, "Rh": 22.0, "Ge": 21.5}}, "ground_state": {"method": "r²SCAN", "program": "our DFT code", "energy_above_hull_meV_per_atom": 40, "magnetic_order": "none"}, "run_times": {"this_property": ["Our DFT code, r²SCAN single point with Bader charges (10 atoms, 405 k-points): 16 s on 16 vCPUs (AMD EPYC)."]}}